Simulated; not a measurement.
{"formula": "NbVF6", "space_group": "Fm-3m", "property": "electronic permittivity and Born charges", "method": {"name": "HSE06 perturbation theory, with the ions held, on the structure from r²SCAN+U (U = 1 eV on V), in its magnetic order and averaged over that order's domains", "program": "dft", "known_error": "In our tests of HSE06 on 15 magnetic insulators, beside four in which it gave no value or didn't finish, the electronic permittivity was typically 6% from the measured one, and no crystal's mean error was much over 10%, except in two compounds of Eu, whose values were 20 and 51% too high, but no tested crystal had a moment on a 4d or 5d metal."}, "notes": ["The indices and the reflectance, at normal incidence, hold well below the gap and above the vibrations, and the polarisability is by Clausius and Mossotti's relation.", "Tensors have x along a and y in the plane of a and b, and a Born tensor is that of the atom at its site's listed position, with a row for each direction of the field.", "The structure's stability wasn't tested in HSE06.", "The remaining notes are on the crystal's structure and ground state.", "r²SCAN+U can choose the wrong magnetic order, or give one to a crystal that really has none."], "caution": "Some of these results are doubtful; see the notes after them.", "values": {"electronic_permittivity": 2.69, "refractive_index": 1.64, "principal_refractive_indices": [1.641, 1.641, 1.641], "birefringence": 0.0, "reflectance_below_the_gap": 0.059, "electronic_polarisability_Å3_per_formula_unit": 11.3, "electronic_permittivity_tensor": [[2.69, 0, 0], [0, 2.69, 0], [0, 0, 2.69]], "born_charges_e": [{"site": "Nb", "mean": 4.93}, {"site": "V", "mean": 2.13}, {"site": "F", "mean": -1.18, "tensor": [[-2.47, 0, 0], [0, -0.53, 0], [0, 0, -0.53]]}]}, "structure": {"cell": {"a": 8.072}, "sites": [["Nb", "4a", 0, 0, 0], ["V", "4b", 0.5, 0.5, 0.5], ["F", "24e", 0.2462, 0, 0]], "relaxed_in": "r²SCAN+U (U = 1 eV on V)", "starting_structure": "a calculated one from the Materials Cloud three-dimensional crystals database, as copied in the data set Massive Atomic Diversity"}, "ground_state": {"method": "r²SCAN+U", "program": "dft", "energy_above_hull_meV_per_atom": 11, "magnetic_order": "antiferromagnetic"}, "notes_on_the_results": {"notes": ["Where the gap without exact exchange is narrow or closed, as it is here, HSE06's electronic permittivity can be far off.", "The remaining notes are on the crystal's structure and ground state.", "Another structure of this formula, one from the Materials Project in space group R-3, lies 5 meV per atom below the crystal.", "In its magnetic order, a distortion strains the crystal by up to 0.7% and shifts atoms by up to 0.03 Å, which is averaged out in the structure that is given.", "The crystal has moments on Nb, which has no U, and in our tests on such compounds the gap in r²SCAN+U was typically a third of HSE06's."]}, "run_times": {"this_property": ["HSE06 single point (16 atoms, 36 k-points, spin-polarised): 38 s on 16 vCPUs (AMD EPYC).", "HSE06 DFPT permittivity and Born charges with their ground state (16 atoms, 36 k-points, 144-point k-mesh for the field's response in a reduced basis, 18-point k-mesh for the exact exchange in that response, spin-polarised): 45 min on 32 vCPUs (AMD EPYC).", "Together these used 24 vCPU-hours."]}}